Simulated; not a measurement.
{"formula": "BaAs2Se4", "space_group": "Cc", "property": "electric field gradients and quadrupole couplings", "method": {"name": "r²SCAN+rVV10", "program": "dft", "known_error": "In our tests on 74 crystals, 83 quadrupole couplings of various elements lay typically 10% from the measured ones, and within 25% four times in five, though small ones can be far off."}, "notes": ["The gradients are for atoms at rest. Vzz is the tensor's principal value of largest size. A coupling is the size of eQVzz/h, for the isotope's tabulated quadrupole moment Q (Stone, IAEA, INDC(NDS)-0833, 2021). A site's number counts its element's sites in the structure's order.", "The remaining notes are on the crystal's structure and ground state.", "The gap in r²SCAN+rVV10 is typically 20 to 30% too narrow, by our tests."], "caution": "The crystal's structure or ground state is in some doubt; see the notes after the results.", "structure": {"cell": {"a": 9.748, "b": 9.228, "c": 9.772, "beta": 114.35}, "sites": [["Ba", "4a", 0, 0.1922, 0], ["As", "4a", 0.065, 0.4762, 0.776], ["As", "4a", 0.3948, 0.2715, 0.9657], ["Se", "4a", 0.078, 0.1268, 0.6877], ["Se", "4a", 0.0745, 0.2751, 0.3534], ["Se", "4a", 0.258, 0.4645, 0.1979], ["Se", "4a", 0.3431, 0.0264, 0.035]], "relaxed_in": "r²SCAN+rVV10", "starting_structure": "a calculated one from the Alexandria database"}, "values": {"sites": {"Ba": {"Vzz_1e21_V_per_m2": -7.58, "asymmetry": 0.48, "isotope": "137Ba", "quadrupole_coupling_size_MHz": 43.3, "highest_NQR_line_MHz": 22.5}, "As1": {"Vzz_1e21_V_per_m2": -20.2, "asymmetry": 0.33, "Vzz_axis": "at 31° to its shortest bond (to Se)", "isotope": "75As", "quadrupole_coupling_size_MHz": 152, "highest_NQR_line_MHz": 77.4}, "As2": {"Vzz_1e21_V_per_m2": -14.3, "asymmetry": 0.45, "Vzz_axis": "at 45° to its shortest bond (to Se)", "isotope": "75As", "quadrupole_coupling_size_MHz": 107, "highest_NQR_line_MHz": 55.3}, "Se1": {"Vzz_1e21_V_per_m2": 37.3, "asymmetry": 0.24}, "Se2": {"Vzz_1e21_V_per_m2": -39.9, "asymmetry": 0.57}, "Se3": {"Vzz_1e21_V_per_m2": 45.0, "asymmetry": 0.17}, "Se4": {"Vzz_1e21_V_per_m2": -34.8, "asymmetry": 0.24}}}, "ground_state": {"method": "r²SCAN+rVV10", "program": "dft", "energy_above_hull_meV_per_atom": 76, "magnetic_order": "none"}, "notes_on_the_results": {"notes": ["By Löwdin's projections, As1's p orbital along the axis of Vzz holds 1.15 electrons, and the two across it 0.88 each on average; As2's p orbital along the axis of Vzz holds 1.10 electrons, and the two across it 0.88 each on average. These counts move charge from anions to cations, so they compare only between sites with like neighbours, and to about 0.03 electron. In our tests such counts followed large changes of a gradient, but not always those of about 10%.", "The remaining notes are on the crystal's structure and ground state.", "The crystal's relaxation moved far from the starting structure."]}, "run_times": {"this_property": ["r²SCAN+rVV10 single point with electric field gradients (14 atoms, 96 k-points): 17 s on 16 vCPUs (AMD EPYC).", "r²SCAN+rVV10 single point (14 atoms, 96 k-points): 26 s on 16 vCPUs (AMD EPYC).", "Together these used 11 vCPU-minutes."]}}